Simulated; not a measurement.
{"formula": "La2CoN2", "space_group": "I4/mmm", "property": "altermagnetism and spin splitting", "method": {"name": "r²SCAN", "program": "dft", "known_error": "Its classing of a given order agreed with a second analysis for all 137 antiferromagnets in our tests, so it is as sure as the calculated order and structure."}, "notes": ["In the calculated order, spins are opposed in all of the Co–Co pairs at 3.79 Å and in none at 5.36 Å. The real crystal's pattern can be another.", "The remaining notes are on the crystal's structure and ground state.", "r²SCAN can give a metal moments that are too large, or that the real one lacks, and can choose the wrong order.", "r²SCAN puts the magnetic metals Cr, Fe and Co too low in energy beside many of their compounds, so this crystal's energy above the hull may be too high."], "caution": "The crystal's structure or ground state is in some doubt; see the notes after the results.", "structure": {"cell": {"a": 3.792, "c": 11.984}, "sites": [["La", "4e", 0, 0, 0.3562], ["Co", "2a", 0, 0, 0], ["N", "4e", 0, 0, 0.1518]], "relaxed_in": "r²SCAN", "starting_structure": "a calculated one from the Alexandria database"}, "values": {"is_altermagnet": false, "largest_spin_moment_within_a_sphere_μB": 1.5}, "ground_state": {"method": "r²SCAN", "program": "dft", "energy_above_hull_meV_per_atom": 57, "magnetic_order": "antiferromagnetic", "kind_of_order_is_decided_in_this_method": false}, "notes_on_the_results": {"notes": ["It isn't an altermagnet, since a translation takes one spin's atoms to the other's, which makes the two spins' bands the same at every k-point. None of the orders that were searched is one.", "The remaining notes are on the crystal's structure and ground state.", "The magnetic order is undecided, since the lowest states are too close to rank with confidence.", "A non-collinear magnetic order, of which none was calculated, is likely to be lower."]}}